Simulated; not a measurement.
{"formula": "SrYbSi4N7", "space_group": "P6_3mc", "property": "a calculation that gave no result", "of": {"calculation": "piezoelectricity"}, "method": {"name": "piezoelectricity, for the crystal as relaxed in r²SCAN", "program": "dft"}, "notes": ["Perturbation theory here doesn't take r²SCAN with spin. So this calculation moves atoms for the vibrations and the Born charges, and takes the electronic permittivity from HSE06, or failing that from PBEsol. It also repeats the whole in PBEsol, for comparison.", "The remaining notes are on the crystal's structure and ground state.", "r²SCAN binds trivalent Yb too weakly, by about 0.6 eV for each Yb atom beyond its usual error, and divalent YbCl₂ by 0.4, in our tests against measurement. It also puts Yb's filled 4f levels too high, which narrows the gap of a compound of divalent Yb or closes it.", "Beside the open 4f shell of trivalent Ce, Eu or Yb, the gap in r²SCAN usually opens at the 4f levels, and was 4 to 8 times too narrow in our tests on five oxides.", "r²SCAN can choose the wrong magnetic order, or give one to a crystal that really has none."], "caution": "The crystal's structure or ground state is in some doubt; see the notes after the results.", "structure": {"cell": {"a": 5.981, "c": 9.756}, "sites": [["Sr", "2b", "1/3", "2/3", 0], ["Yb", "2b", "1/3", "2/3", 0.3707], ["Si", "2a", 0, 0, 0.4464], ["Si", "6c", 0.1737, 0.8263, 0.6804], ["N", "2a", 0, 0, 0.2556], ["N", "6c", 0.154, 0.846, 0.5065], ["N", "6c", 0.4893, 0.5107, 0.7337]], "relaxed_in": "r²SCAN", "starting_structure": "a calculated one from the Materials Project"}, "ground_state": {"method": "r²SCAN", "program": "dft", "energy_above_hull_meV_per_atom": 0, "magnetic_order": "ferromagnetic", "kind_of_order_is_decided_in_this_method": false}, "notes_on_the_results": {"notes": ["The electrons did not reach self-consistency.", "The remaining notes are on the crystal's structure and ground state.", "The magnetic order is undecided, since the lowest states are too close to rank with confidence.", "The gap depends on the order: in r²SCAN and on the same k-points, another state, with opposed spins and no net moment, has a gap that is 0.11 eV wider."]}, "run_times": {"this_calculation": ["r²SCAN finite-difference Γ-point phonons with their ground state (26 atoms, 144 k-points, spin-polarised): 64 min on 16 vCPUs (AMD EPYC).", "r²SCAN single point with Berry-phase polarisation, 52 runs (26 atoms, spin-polarised): from 2.7 min (320 k-points) to 49 min (196 k-points) on 16 vCPUs, summing to 16 h.", "HSE06 single point (26 atoms, 32 k-points, spin-polarised): 13 min on 16 vCPUs (AMD EPYC).", "HSE06 DFPT permittivity and Born charges with their ground state (26 atoms, 32 k-points, spin-polarised): 34 min on 32 vCPUs (AMD EPYC).", "r²SCAN single point with Berry-phase polarisation, with its SCF unconverged, 3 runs (26 atoms, 320 k-points, spin-polarised): 6.0 to 13 min each on 16 vCPUs (AMD EPYC), summing to 27 min.", "Together these used 307 vCPU-hours."]}}